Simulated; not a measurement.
{"formula": "Ac2ONI", "space_group": "I-4m2", "property": "refractive index and optical absorption", "method": {"name": "r²SCAN+rVV10 by independent particles, moved to HSE06's gap, without excitons, local fields, phonons or spin–orbit coupling", "program": "dft", "known_error": "In our tests on 54 crystals with direct gaps over 1.2 eV, it missed the refractive index measured below the gap by 3% on average, while Abbe numbers were about a quarter too high, and absorption near the edge was often only half the measured."}, "notes": ["If p, d or f levels of I form a band edge, spin–orbit coupling mixes them, which can brighten a weak or forbidden transition, though not one that parity forbids, and can shrink the spread between polarisations.", "The onsets share the error of HSE06's gap. In our tests on 150 semiconductors to which it gave 1 to 4 eV, HSE06 missed the measured gap by 0.3 eV on average, and was up to about 1 eV too narrow in ionic ones.", "Coordinates of k are in the reciprocal axes of the conventional cell.", "The remaining notes are on the crystal's structure and ground state.", "The gap in r²SCAN+rVV10 is typically 20 to 30% too narrow, by our tests."], "caution": "Some of these results are doubtful; see the notes after them.", "values": {"refractive_index_at_long_wavelengths": 2.27, "electronic_permittivity": 5.16, "refractive_index_at_589_nm": 2.39, "refractive_index_at_589_nm_by_polarisation": {"across c": 2.42, "along c": 2.32}, "birefringence_at_long_wavelengths": 0.073, "birefringence_at_589_nm": 0.095, "abbe_number": null, "onset_of_direct_absorption_at_1_per_μm_eV": 2.52, "onset_above_band_gap_eV": 0.49, "onset_of_direct_absorption_at_10_per_μm_eV": 3.75, "direct_absorption_at_589_nm_per_μm": 0, "efficiency_of_an_ideal_solar_cell_0.5_μm_thick_by_direct_absorption_percent": 6.7}, "structure": {"cell": {"a": 4.32, "c": 14.121}, "sites": [["Ac", "4e", 0, 0, 0.3325], ["O", "2c", 0, 0.5, 0.25], ["N", "2d", 0, 0.5, 0.75], ["I", "2a", 0, 0, 0]], "relaxed_in": "r²SCAN+rVV10", "starting_structure": "a calculated one from the Alexandria database"}, "ground_state": {"method": "r²SCAN+rVV10", "program": "dft", "energy_above_hull_meV_per_atom": 0, "magnetic_order": "none"}, "notes_on_the_results": {"notes": ["Every transition is moved up by 0.52 eV, which makes the least direct gap 2.50 eV, as in HSE06. The band gap in HSE06 is 2.03 eV, and without phonons nothing is absorbed between the two.", "The transition across r²SCAN+rVV10's least direct gap, at the zone-boundary point k = (0.5, 0.5, 0), is weak: its Kane energy 2|p|²/m is 0.08 eV, as a mean over polarisations (0.13 across c and 0.00 along c). The first transition at that point whose mean Kane energy is 1 eV or more lies 2.54 eV higher.", "Some polarisation reaches 1 per μm at 2.51 eV, but from 2.61 to 2.92 eV none does, and only at 3.02 eV do they all. By axis, it is first reached at 2.51 eV across c and 3.02 eV along c. In between, the strongest absorption falls back to 0.79 per μm, at 2.65 eV.", "Up to 10 eV, the mean ε₂, smoothed by 0.1 eV, has peaks of 2.9 at 4.6 eV, 5.8 at 5.3 eV and 8.5 at 7.2 eV.", "The mean index rises by 0.1092 from 656 to 486 nm, for an Abbe number of 12.7, which doesn't count, since the crystal absorbs at or near those wavelengths.", "Sunlight (AM1.5G) offers 14.0 mA/cm² above the band gap of 2.03 eV, of which a film 500 nm thick on a mirror, with no reflection at its front, absorbs 4.3 by direct transitions. With only the radiative loss of a perfect absorber with that gap, a film's efficiency would be 6.7%. With so indirect a gap a real film also absorbs with a phonon's help, as silicon does, and could be far more efficient.", "Spin–orbit coupling, which is left out, narrows the least direct gap by 0.12 eV, and may move the onsets by as much.", "A weaker band lies below the main absorption, and the onset at 1 per μm may be either's."]}, "run_times": {"this_property": ["HSE06 single point with band energies (5 atoms, 64 k-points, bands at 1 k-point): 11 s on 16 vCPUs (Intel Xeon).", "r²SCAN+rVV10 single point with independent-particle optics, 2 runs (5 atoms, 147 k-points): 20 s (1 k-point for the optics, 34 empty bands) and 81 s (49 empty bands, k·p interpolation between the k-points) on 4 vCPUs (AMD EPYC).", "Together these used 9.7 vCPU-minutes."]}}